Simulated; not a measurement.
{"formula": "Sr2Au6Zn3", "space_group": "R-3c", "property": "orbital make-up of the electronic states", "method": {"name": "r²SCAN, with Löwdin's projections of the states", "program": "our DFT code", "known_error": "In our tests on 61 crystals, our DFT code and VASP agreed within 0.05 eV on a centre and 1 point on a share nine times in ten, but another choice of orbitals often changes a share by 10 to 60% of itself, and typically moves a centre by 0.1 eV, or by 0.3 for an early metal's d and 0.7 for a metal's p."}, "notes": ["Our DFT code projects the states on free atoms' orbitals, made orthogonal by Löwdin's method, and our own script averages over energy, so counts and shares are approximate.", "A shell's centre is the mean energy of the middle 80% of its filled states, over all its element's atoms, and its marks are the means around their 10% and 90% points. Its count includes its share of the bonds, so a formally empty shell has one too.", "In our tests against measurement (in arXiv:1505.05245 and arXiv:2007.11150), r²SCAN put the d states of Zn and Cd 1.6 to 3.2 eV too high.", "Energies are from the Fermi level, and states are counted down to −12 eV, or −17 for Zn 3d. A shell may have gaps between its marks, so its centre is a mean and needn't be a level. Weight in a distant band can pull a mark far out, and the centre too.", "Densities of states are of both spins, and are converged to about 5%, except beside narrow peaks and in dips. Those at the Fermi level are averaged over about 0.1 eV, so beside a steep edge they take in its tail.", "The empty d shell of Sr is projected on for the shares, and not for the counts.", "The d shell of Sr is wide enough to take in part of the neighbours' states, so its weight at the Fermi level can be too high.", "These states are calculated without spin–orbit coupling, which would split Au 5d."], "caution": "Some of these results are doubtful; see the notes after them.", "values": {"filled_shells": {"Au 5d": {"electrons_per_atom": 9.8, "centre_eV": -4.71, "lower_mark_eV": -6.1, "upper_mark_eV": -3.4}, "Zn 3d": {"electrons_per_atom": 10.0, "centre_eV": -7.71, "lower_mark_eV": -8.0, "upper_mark_eV": -6.7}}, "states_at_the_fermi_level_per_eV_per_atom": 0.33, "mean_states_per_eV_per_atom_in_ranges_from_the_fermi_level": {"−1.5 to 0 eV": 0.27, "−0.3 to 0 eV": 0.29, "0 to 0.3 eV": 0.37, "0 to 1.5 eV": 0.39}, "shares_at_the_fermi_level_percent": {"Sr 4d": 23, "Au 5d": 9, "Zn 3d": 1, "the rest": 68}, "states_at_the_fermi_level_per_eV_per_atom_of_its_element": {"Sr 4d": 0.41, "Au 5d": 0.052, "Zn 3d": 0.007}}, "structure": {"cell": {"a": 8.449, "c": 21.863}, "sites": [["Sr", "12c", 0, 0, 0.092], ["Au", "36f", 0.0149, 0.3714, 0.3492], ["Zn", "18e", 0.188, 0, 0.25]], "relaxed_in": "r²SCAN", "starting_structure": "a calculated one from the Materials Project"}, "ground_state": {"method": "r²SCAN", "program": "our DFT code", "energy_above_hull_meV_per_atom": 0, "magnetic_order": "none"}, "notes_on_the_results": {"notes": ["Within 1.5 eV of the Fermi level the density of states, per eV and atom and averaged over about 0.1 eV, is highest (0.42) at +1.25 eV. Within 1.5 eV of the Fermi level it is lowest (0.20) at −0.95 eV.", "The rest of the states lies in shells that aren't named, such as most elements' outer s, or in no orbital, as between the atoms. At the Fermi level it is so large that the named shells are a poor description. Most metals' empty p shells aren't projected on, so their neighbours' counts and shares take in part of that weight."]}, "run_times": {"this_property": ["Our DFT code, r²SCAN single point with density of states, 2 runs (22 atoms, 5×5×5 k-mesh, 10×10×10 k-mesh for the density of states): 66 to 87 s each on 16 vCPUs (AMD EPYC).", "Of these, the runs added for the analysis of the shells (methods run: r²SCAN) used 18 vCPU-minutes.", "Of these, the runs added for the analysis of the Fermi level (methods run: r²SCAN) used 23 vCPU-minutes.", "A calculation may also rest on runs that weren't added for it."]}}